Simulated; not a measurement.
{"formula": "TlNdMo2O8", "space_group": "P4/nnc", "property": "orbital make-up of the electronic states", "method": {"name": "r²SCAN, with Löwdin's projections of the states", "program": "our DFT code", "known_error": "In our tests on 61 crystals, our DFT code and VASP agreed within 0.05 eV on a centre and 1 point on a share nine times in ten, but another choice of orbitals often changes a share by 10 to 60% of itself, and typically moves a centre by 0.1 eV, or by 0.3 for an early metal's d and 0.7 for a metal's p."}, "notes": ["Our DFT code projects the states on free atoms' orbitals, made orthogonal by Löwdin's method, and our own script averages over energy, so counts and shares are approximate.", "A shell's centre is the mean energy of the middle 80% of its filled states, over all its element's atoms, and its marks are the means around their 10% and 90% points. Its count includes its share of the bonds, so a formally empty shell has one too.", "What a shell has below the lowest energy that is counted, as in the 2s bands of N, O and F, is left out, so its count can be short.", "Energies are from the valence-band top, and states are counted down to −12 eV, or −17 for Tl 6s. A shell may have gaps between its marks, so its centre is a mean and needn't be a level. Weight in a distant band can pull a mark far out, and the centre too.", "The shares of the highest filled and the lowest empty state are means over any states that are degenerate with them. Those within 0.3 eV can differ, since a flatter band nearby can outweigh that state.", "The rest of the states lies in shells that aren't named, such as most elements' outer s, or in no orbital, as between the atoms. Most metals' empty p shells aren't projected on, so their neighbours' counts and shares take in part of that weight.", "The d shell of Nd is wide enough to take in part of the neighbours' states, so its weight in the filled states can be too high.", "These states are calculated without spin–orbit coupling, which would split Tl 6p.", "The remaining notes are on the crystal's structure and ground state.", "Nd is calculated as trivalent, with its 4f electrons held in the core, so their moment and levels are left out. Its PAW file is pslibrary's, regenerated with an added f projector that was set by agreement with VASP.", "The gap in r²SCAN is usually too narrow, but the 4f levels that are left out, above all Pr's and Tb's, can really lie inside a wide gap, and make the real one narrower still.", "The ground state's values with spin–orbit coupling are our DFT code's without it, plus the changes that VASP finds in r²SCAN, since our DFT code can't add it with our PAW files that hold 4f electrons in the core."], "structure": {"origin_choice": 2, "cell": {"a": 6.291, "c": 9.58}, "sites": [["Tl", "2a", 0.25, 0.25, 0.25], ["Nd", "2b", 0.25, 0.25, 0.75], ["Mo", "4d", 0.25, 0.75, 0], ["O", "16k", 0.0569, 0.6341, 0.1107]], "relaxed_in": "r²SCAN", "starting_structure": "a calculated one from the Materials Project"}, "values": {"filled_shells": {"Tl 6s": {"electrons_per_atom": 1.9, "centre_eV": -2.4, "lower_mark_eV": -4.8, "upper_mark_eV": -0.2}, "Tl 6p": {"electrons_per_atom": 0.4, "centre_eV": -2.57, "lower_mark_eV": -4.4, "upper_mark_eV": -1.0}, "Nd 5d": {"electrons_per_atom": 1.1, "centre_eV": -3.03, "lower_mark_eV": -4.5, "upper_mark_eV": -1.1}, "Mo 4d": {"electrons_per_atom": 3.4, "centre_eV": -3.82, "lower_mark_eV": -4.5, "upper_mark_eV": -2.8}, "O 2p": {"electrons_per_atom": 4.7, "centre_eV": -2.11, "lower_mark_eV": -4.2, "upper_mark_eV": -0.5}}, "shares_within_0.3_eV_of_the_valence_band_top_percent": {"O 2p": 80, "Tl 6s": 17, "Mo 4d": 1, "the rest": 2}, "shares_within_0.3_eV_of_the_conduction_band_bottom_percent": {"Mo 4d": 54, "O 2p": 27, "Tl 6p": 9, "Nd 5d": 6, "the rest": 5}, "shares_of_the_highest_filled_state_percent": {"O 2p": 71, "Tl 6s": 28, "the rest": 1}, "shares_of_the_lowest_empty_state_percent": {"Mo 4d": 52, "O 2p": 21, "Tl 6p": 17, "Nd 5d": 5, "the rest": 5}}, "ground_state": {"method": "r²SCAN", "program": "our DFT code", "energy_above_hull_meV_per_atom": 0, "magnetic_order_without_4f_moments": "none"}, "run_times": {"this_property": ["Our DFT code, r²SCAN single point with density of states (24 atoms, 48 k-points, 486-point k-mesh for the density of states): 26 s on 16 vCPUs (AMD EPYC)."]}}